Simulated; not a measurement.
{"formula": "CaPtAuIn2", "space_group": "P4/nmm", "property": "electric field gradients and quadrupole couplings", "method": {"name": "r²SCAN", "program": "dft", "known_error": "These runs use's own PAW data, which differ from the ground state's."}, "notes": ["The gradients are for atoms at rest. Vzz is the tensor's principal value of largest size. A coupling is the size of eQVzz/h, for the isotope's tabulated quadrupole moment Q (Stone, IAEA, INDC(NDS)-0833, 2021). A site's number counts its element's sites in the structure's order.", "Spin–orbit coupling is left out, which can move the gradients at and beside Pt, Au and In. In our tests it moved some heavy elements' by next to nothing, and Bi's in Bi₂Se₃ by over half.", "We haven't compared a gradient at Pt with measurement, so the known error doesn't cover it."], "caution": "Some of these results are doubtful; see the notes after them.", "values": {"sites": {"Ca": {"Vzz_1e21_V_per_m2": 1.97, "asymmetry": 0.0, "isotope": "43Ca", "quadrupole_coupling_size_MHz": 1.95, "highest_NQR_line_MHz": 0.417}, "Pt": {"Vzz_1e21_V_per_m2": -5.81, "asymmetry": 0.0}, "Au": {"Vzz_1e21_V_per_m2": 1.87, "asymmetry": 0.0, "Vzz_axis": "along c", "isotope": "197Au", "quadrupole_coupling_size_MHz": 24.7, "highest_NQR_line_MHz": 12.4}, "In1": {"Vzz_1e21_V_per_m2": -3.78, "asymmetry": 0.0, "isotope": "115In", "quadrupole_coupling_size_MHz": 70.6, "highest_NQR_line_MHz": 11.8}, "In2": {"Vzz_1e21_V_per_m2": -9.6, "asymmetry": 0.0, "isotope": "115In", "quadrupole_coupling_size_MHz": 179, "highest_NQR_line_MHz": 29.9}}}, "structure": {"origin_choice": 2, "cell": {"a": 4.452, "c": 11.607}, "sites": [["Ca", "2c", 0.25, 0.25, 0.2604], ["Pt", "2c", 0.25, 0.25, 0.6359], ["Au", "2a", 0.75, 0.25, 0], ["In", "2b", 0.75, 0.25, 0.5], ["In", "2c", 0.25, 0.25, 0.8607]], "relaxed_in": "r²SCAN", "starting_structure": "a calculated one from the Open Quantum Materials Database"}, "ground_state": {"method": "r²SCAN", "program": "dft", "energy_above_hull_meV_per_atom": 80, "magnetic_order": "none"}, "notes_on_the_results": {"notes": ["At Au, a coarser mesh of k-points changes the gradient by 6%.", "By Löwdin's projections in the DFT code, Au's d orbitals hold 9.68 electrons, and dxy + dx²−y² − (dxz + dyz)/2 − dz² is +0.02, with z along the axis of Vzz. These counts move charge from anions to cations, so they compare only between sites with like neighbours, and to about 0.03 electron. A positive imbalance makes Vzz more positive, but uneven p orbitals, which aren't counted, often outweigh it.", "The gradient at Pt is what is left of large parts that cancel.", "The gradient at Au is less sure than the known error says. Those of linear gold(I) were 11 to 38% too small, and those of square-planar gold(III) up to 1.9 mm/s off, most of all where the measured one is near zero.", "At Ca, Pt, In1 and In2, a coarser mesh of k-points may change the gradient by up to a quarter, or by 0.04 × 10²¹ V/m² where it is small."]}, "run_times": {"this_property": ["r²SCAN single point with electric field gradients (10 atoms, 1,620 k-points): 40 s on 4 vCPUs (Intel Xeon).", "r²SCAN single point with electric field gradients on a coarser k-mesh as a check (10 atoms, 784 k-points): 68 s on 4 vCPUs (Intel Xeon).", "r²SCAN single point (10 atoms, 384 k-points): 50 s on 4 vCPUs (Intel Xeon).", "Together these used 11 vCPU-minutes."]}}